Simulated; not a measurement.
{"formula": "BaLaTi2O6", "space_group": "P4/mmm", "property": "a calculation that gave no result", "of": {"calculation": "magnetocrystalline anisotropy", "settings": {"functional": "r2SCAN", "self-consistent": false}}, "method": {"name": "magnetocrystalline anisotropy, for the crystal as relaxed in r²SCAN+U (U = 1.4 eV on Ti)", "program": "dft"}, "notes": ["The remaining notes are on the crystal's structure and ground state.", "r²SCAN+U can choose the wrong magnetic order, or give one to a crystal that really has none.", "A U can give moments to a compound with one d electron that really has none, as it does the metal SrVO₃, and VO₂, whose ions really pair."], "caution": "The crystal's structure or ground state is in some doubt; see the notes after the results.", "structure": {"cell": {"a": 3.979, "c": 7.919}, "sites": [["Ba", "1a", 0, 0, 0], ["La", "1b", 0, 0, 0.5], ["Ti", "2h", 0.5, 0.5, 0.2529], ["O", "1c", 0.5, 0.5, 0], ["O", "1d", 0.5, 0.5, 0.5], ["O", "4i", 0, 0.5, 0.2676]], "relaxed_in": "r²SCAN+U (U = 1.4 eV on Ti)", "starting_structure": "a calculated one, made by putting other elements into a structure from the Materials Project or the Crystallography Open Database and relaxing it with the learned potential PET-OMat"}, "ground_state": {"method": "r²SCAN+U", "program": "dft", "energy_above_hull_meV_per_atom": 3, "magnetic_order": "ferromagnetic"}, "notes_on_the_results": {"notes": ["The anisotropy is not settled, since the spins' response to spin–orbit coupling could not be solved.", "The remaining notes are on the crystal's structure and ground state.", "The Ti ions lie on a symmetry axis and, by a rough count from the net moment, may have their d level partly filled, and no run started from a Jahn–Teller distortion that alternates from ion to ion. So r²SCAN+U could have missed a gap that needs such a distortion, or an order of the orbitals or charges.", "The crystal comes out as a metal with its U, which suits insulators: a U favours moments, and an order of charges or orbitals that would open a gap can be missed."]}, "run_times": {"this_calculation": ["r²SCAN single point with force-theorem magnetic anisotropy, stopped by an error (10 atoms, 432 k-points, spin-polarised): 41 s on 16 vCPUs (AMD EPYC)."]}}